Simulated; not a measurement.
{"formula": "LiSr2ReO6", "space_group": "I4/m", "property": "orbital make-up of the electronic states", "method": {"name": "r²SCAN, with Löwdin's projections of the states", "program": "our DFT code", "known_error": "In our tests on 61 crystals, our DFT code and VASP agreed within 0.05 eV on a centre and 1 point on a share nine times in ten, but another choice of orbitals often changes a share by 10 to 60% of itself, and typically moves a centre by 0.1 eV, or by 0.3 for an early metal's d and 0.7 for a metal's p."}, "notes": ["Our DFT code projects the states on free atoms' orbitals, made orthogonal by Löwdin's method, and our own script averages over energy, so counts and shares are approximate.", "A shell's centre is the mean energy of the middle 80% of its filled states, over all its element's atoms, and its marks are the means around their 10% and 90% points. Its count includes its share of the bonds, so a formally empty shell has one too.", "What a shell has below the lowest energy that is counted, as in the 2s bands of N, O and F, is left out, so its count can be short.", "Energies are from the valence-band top, and states are counted down to −12 eV. A shell may have gaps between its marks, so its centre is a mean and needn't be a level. Weight in a distant band can pull a mark far out, and the centre too.", "The shares of the highest filled and the lowest empty state are means over any states that are degenerate with them. Those within 0.3 eV can differ, since a flatter band nearby can outweigh that state.", "The rest of the states lies in shells that aren't named, such as most elements' outer s, or in no orbital, as between the atoms. Most metals' empty p shells aren't projected on, so their neighbours' counts and shares take in part of that weight.", "The empty d shell of Sr is projected on for the shares, and not for the counts.", "The d shell of Sr is wide enough to take in part of the neighbours' states, so its weight in the filled states can be too high.", "These states are calculated without spin–orbit coupling, which would split Re 5d.", "The remaining notes are on the crystal's structure and ground state.", "The gap in r²SCAN is typically 20 to 30% too narrow, by our tests."], "structure": {"cell": {"a": 5.527, "c": 7.969}, "sites": [["Li", "2a", 0, 0, 0], ["Sr", "4d", 0, 0.5, 0.25], ["Re", "2b", 0, 0, 0.5], ["O", "4e", 0, 0, 0.2643], ["O", "8h", 0.2245, 0.3033, 0]], "relaxed_in": "r²SCAN", "starting_structure": "a calculated one from the Materials Project"}, "values": {"filled_shells": {"Re 5d": {"electrons_per_atom": 3.8, "centre_eV": -4.82, "lower_mark_eV": -5.2, "upper_mark_eV": -4.4}, "O 2p": {"electrons_per_atom": 5.0, "centre_eV": -1.99, "lower_mark_eV": -4.9, "upper_mark_eV": -0.3}}, "shares_within_0.3_eV_of_the_valence_band_top_percent": {"O 2p": 97, "Sr 4d": 2, "the rest": 1}, "shares_within_0.3_eV_of_the_conduction_band_bottom_percent": {"Re 5d": 57, "O 2p": 30, "Sr 4d": 9, "the rest": 4}, "shares_of_the_highest_filled_state_percent": {"O 2p": 98, "Sr 4d": 2, "the rest": 1}, "shares_of_the_lowest_empty_state_percent": {"Re 5d": 60, "O 2p": 24, "Sr 4d": 11, "the rest": 5}}, "ground_state": {"method": "r²SCAN", "program": "our DFT code", "energy_above_hull_meV_per_atom": 0, "magnetic_order": "none"}, "run_times": {"this_property": ["Our DFT code, r²SCAN single point with density of states, 2 runs (10 atoms, 7×7×7 k-mesh, 14×14×14 k-mesh for the density of states): 12 to 14 s each on 16 vCPUs (AMD EPYC).", "Of these, the runs added for the analysis of the shells (methods run: r²SCAN) used 3.2 vCPU-minutes.", "Of these, the runs added for the analysis of the band edges (methods run: r²SCAN) used 3.7 vCPU-minutes.", "A calculation may also rest on runs that weren't added for it."]}}